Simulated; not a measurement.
{"formula": "CsCu2I3", "space_group": "Cmcm", "property": "refractive index and optical absorption", "method": {"name": "r²SCAN+rVV10 by independent particles, moved to HSE06's gap, without excitons, local fields, phonons or spin–orbit coupling", "program": "dft", "known_error": "In our tests on 54 crystals with direct gaps over 1.2 eV, it missed the refractive index measured below the gap by 3% on average, while Abbe numbers were about a quarter too high, and absorption near the edge was often only half the measured."}, "notes": ["If p, d or f levels of I form a band edge, spin–orbit coupling mixes them, which can brighten a weak or forbidden transition, though not one that parity forbids, and can shrink the spread between polarisations.", "The onsets share the error of HSE06's gap. In our tests on 80 compounds of Cu or Ag, HSE06 missed the measured gap by 0.35 eV on average, and was usually too narrow.", "The remaining notes are on the crystal's structure and ground state.", "r²SCAN binds monovalent Cu in halides too weakly against divalent Cu and the metal, by 0.3 to 0.5 eV for each Cu atom in our tests against measurement. So it makes the real CuCl, CuBr and CuI unstable, and halides with less Cu too stable.", "r²SCAN+rVV10 puts Cu's and Ag's filled d levels too high, so such a compound's gap is typically 1 to 2 eV too narrow, and can close."], "caution": "Some of these results are doubtful; see the notes after them.", "structure": {"cell": {"a": 10.077, "b": 13.066, "c": 6.178}, "sites": [["Cs", "4c", 0, 0.1625, 0.25], ["Cu", "8e", 0.3709, 0, 0], ["I", "4c", 0, 0.63, 0.25], ["I", "8g", 0.2219, 0.8846, 0.25]], "relaxed_in": "r²SCAN+rVV10", "starting_structure": "a measured one from the Crystallography Open Database"}, "values": {"refractive_index_at_long_wavelengths": 2.07, "electronic_permittivity": 4.26, "refractive_index_at_589_nm": 2.14, "refractive_index_at_589_nm_by_polarisation": {"along a": 2.12, "along b": 2.15, "along c": 2.15}, "birefringence_at_long_wavelengths": 0.031, "birefringence_at_589_nm": 0.032, "abbe_number": 20, "onset_of_direct_absorption_at_1_per_μm_eV": 3.7, "onset_above_band_gap_eV": 0.47, "onset_of_direct_absorption_at_10_per_μm_eV": 4.28, "direct_absorption_at_589_nm_per_μm": 0, "efficiency_of_an_ideal_solar_cell_0.5_μm_thick_by_direct_absorption_percent": 1.3}, "ground_state": {"method": "r²SCAN+rVV10", "program": "dft", "energy_above_hull_meV_per_atom": 6, "magnetic_order": "none"}, "notes_on_the_results": {"notes": ["Every transition is moved up by 0.89 eV, which makes the least direct gap 3.24 eV, as in HSE06. That is also its band gap.", "The transition across r²SCAN+rVV10's least direct gap, at Γ, is weak: its Kane energy 2|p|²/m is 0.71 eV, as a mean over polarisations (2.1 along a, 0.00 along b and 0.00 along c). The first transition at that point whose mean Kane energy is 1 eV or more lies 0.48 eV higher.", "Direct absorption that is under 1 per μm, but can still matter in a thick piece, begins at the least direct gap of 3.24 eV.", "Some polarisation reaches 1 per μm at 3.29 eV, and at 3.74 eV all of them do, a spread of 0.44 eV. By axis, it is first reached at 3.29 eV along a, 3.73 eV along b and 3.74 eV along c.", "Up to 10 eV, the mean ε₂, smoothed, has peaks of 4.1 at 5.4 eV and 8.9 at 8.1 eV.", "Spin–orbit coupling, which is left out, narrows the least direct gap by 0.13 eV, and may move the onsets by as much."]}, "run_times": {"this_property": ["HSE06 single point with band energies (12 atoms, 36 k-points, bands at 2 k-points): 28 s on 16 vCPUs (AMD EPYC).", "r²SCAN+rVV10 single point with independent-particle optics, 2 runs (12 atoms, 48 k-points): 32 s (1 k-point for the optics, 25 empty bands) and 8.1 min (70 empty bands) on 4 vCPUs (AMD EPYC).", "Together these used 42 vCPU-minutes."]}}